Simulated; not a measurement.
{"material": "amorphous SiO₂/largely crystalline HfO₂ with an oxide layer of 75% Ba and 25% Dy", "family": "dipole layers between amorphous silica and largely crystalline hafnia", "design": {"dopant": "Ba", "codopant": "Dy", "share": 25}, "added_cations_1e14_per_cm2": {"Ba": 5.44, "Dy": 1.81}, "method": "Learned potentials made this structure. NEP89 quenched the two films, and PET-MAD relaxed them, and then, with every mass set to 25 u, melted the middle of the stack at 5000 K, held it at 3200 K for 4.5 ps, cooled it to 1400 K in 9 ps and then to 100 K, and relaxed it. r²SCAN in our DFT code at 500 eV (PAW, Γ point, dipole correction) then relaxed it for up to 12 steps, towards 0.12 eV/Å. Atoms tagged 0 stayed where the potentials put them, and those tagged 2 moved as one body. The undoped stacks' and crystalline oxides' values were calculated beforehand in our DFT code, with the same PAW files. A threshold shift is the vacuum step of a blank, which is the same stack with a layer of HfO₂, less this stack's. The learned potential is poor for open 4f shells, so it melted Y in place of Dy, and only the DFT relaxation tells the two apart. There Dy is trivalent, with its 4f electrons held in the core, so their levels are left out of the gap.", "check_against_measurements": "This method missed its check: for six elements, differences between mean shifts were 0.32 V off, where 0.25 was allowed and predicting no change gives 0.44. That supports a large change's direction, and not its size. The other quantities are unchecked. No measured shift was compared for Ba. Measured with Dy alone, in other stacks: about −0.25 V from a 1 nm cap, of which an unknown share reached the interface (Van Elshocht et al., Journal of Vacuum Science and Technology B 27, 209, 2009).", "limits": "There is no silicon channel, gate metal or fixed charge, and the layer was put at the interface by hand. The potentials have no explicit long-range electrostatics. PET-MAD's energies favour large dipoles more than r²SCAN's do, so it probably exaggerates differences between layers. The slab's free faces can set its gap. The melt's height is fixed by an assumed volume for each oxide, which the added thickness mostly repeats.", "note": "This is one small glass. Its step scatters from glass to glass by 0.6 to 1.2 V, depending on the layer, so only the mean of many is a prediction. A state's shares are as our DFT code divides it among the atoms, and another division would give other shares.", "caution": "Some of these results are doubtful; see the notes after them.", "zero_of_the_shifts": "The blank only adds HfO₂ to HfO₂, which should shift nothing, yet its vacuum step lies 0.26 ± 0.05 V from that of the stack with no layer, for an unknown cause. So the zero of these shifts is unsure by about that much, and those from the blank were mostly more negative than the measured ones.", "threshold_shift_of_all_cells_V": {"mean": -1.202, "standard_error": 0.08, "cells": 128, "mean_from_the_stack_with_no_layer": -0.937}, "r2SCAN": {"vacuum_step_hafnia_less_silica_eV": 0.424, "slab_gap_eV": 3.695, "highest_filled_state_shares": {"O": 0.95, "Si": 0.0, "Hf": 0.04, "Ba": 0.0, "Dy": 0.0}, "lowest_empty_state_shares": {"O": 0.69, "Si": 0.25, "Hf": 0.0, "Ba": 0.06, "Dy": 0.0}, "threshold_shift_V": -1.763, "largest_force_left_eV_per_angstrom": 0.074, "dopants": {"Ba": {"effective_coordination_number": 5.56, "oxygen_bond_angstrom": 2.723, "share_of_its_oxygens_on_Si": 0.68, "share_of_its_oxygens_on_Hf": 0.43}, "Dy": {"effective_coordination_number": 6.3, "oxygen_bond_angstrom": 2.336, "share_of_its_oxygens_on_Si": 0.71, "share_of_its_oxygens_on_Hf": 0.43}}, "Si_O_Si_bridges": 40, "oxygens_on_one_Si": 16, "O_O_bonds": 0}, "structure_from_the_learned_potentials": {"cell_angstrom": [10.5, 10.5, 30.0], "elements": "O Si O O O O Si O O O Si O O O Si O O Si O Si O Si O O O Si O Si Si O Si Si O O O O Si O O O O O Si O O O O O Si Si Si Si O O O O O O O O Si O O Si Si Si O O Si O Si O Hf O O O Hf Hf Hf O O O Hf Hf O O O Hf Hf O O Hf O O O O Hf O O Hf Hf Hf O O O O O O Hf O Hf O O O O O Hf O Hf Hf O Hf O Hf O O O O O O Hf O Hf O O O O O Hf Hf O O O O Ba O Ba O O O O Ba O Ba Ba O Dy Ba O O Dy", "tags": "10101111011001011011101010001011110111000010000100101010010000010110110022222221112212211212111112211222112221112121212121212121221122121211121111111111111111111", "positions_angstrom": [[9.578, 4.257, 15.739], [9.276, 6.598, 9.062], [3.607, 9.633, 11.897], [2.996, 5.014, 5.345], [3.309, 3.474, 13.487], [0.118, 8.771, 14.98], [2.51, 8.953, 12.951], [0.544, 4.055, 18.002], [1.563, 6.036, 7.076], [9.803, 0.062, 13.257], [0.51, 4.609, 16.455], [9.256, 2.443, 7.629], [2.486, 1.594, 9.069], [7.243, 9.826, 13.734], [8.118, 1.306, 7.518], [8.302, 10.5, 11.164], [6.603, 6.601, 12.212], [5.619, 5.34, 8.616], [1.623, 3.576, 15.709], [4.491, 9.375, 10.555], [2.93, 7.878, 14.058], [3.418, 9.474, 7.599], [4.016, 5.661, 12.168], [8.483, 7.932, 8.543], [7.099, 3.94, 16.744], [4.455, 5.193, 6.048], [5.246, 6.572, 5.685], [1.819, 4.564, 6.412], [8.366, 3.168, 15.991], [4.248, 5.209, 7.705], [3.161, 3.74, 15.105], [1.586, 2.718, 9.986], [4.837, 7.778, 10.634], [3.871, 5.111, 15.588], [0.328, 7.123, 9.008], [9.075, 5.87, 13.107], [8.424, 9.805, 12.692], [2.611, 3.707, 10.835], [0.644, 3.569, 8.916], [4.739, 2.2, 7.762], [10.146, 8.079, 6.634], [4.772, 8.794, 7.023], [0.491, 10.258, 14.421], [6.522, 4.073, 8.097], [7.016, 1.912, 6.484], [3.622, 9.763, 9.201], [6.17, 6.789, 8.143], [5.775, 10.337, 10.557], [5.922, 2.996, 7.006], [5.887, 7.631, 6.77], [7.035, 0.914, 10.534], [8.675, 8.676, 7.118], [0.537, 0.764, 15.665], [8.685, 10.321, 7.166], [0.618, 1.915, 10.955], [0.257, 4.085, 6.309], [2.465, 3.141, 6.933], [1.432, 5.114, 12.781], [2.119, 8.528, 7.452], [7.323, 1.287, 8.933], [10.026, 3.853, 7.762], [3.101, 0.407, 6.866], [5.366, 3.873, 5.746], [8.264, 6.736, 12.052], [0.922, 7.451, 7.515], [2.807, 4.507, 12.269], [5.534, 5.278, 10.189], [9.201, 5.213, 8.163], [5.223, 6.362, 11.342], [8.795, 8.268, 12.226], [3.167, 1.871, 7.614], [7.318, 8.254, 6.28], [9.693, 2.42, 23.126], [8.338, 9.424, 24.586], [3.087, 5.92, 24.596], [8.337, 5.919, 24.588], [9.706, 5.919, 23.119], [7.036, 4.167, 24.225], [9.705, 9.421, 23.117], [3.319, 3.997, 18.454], [5.603, 6.035, 17.514], [6.506, 1.181, 17.088], [1.791, 7.669, 24.226], [7.042, 7.67, 24.217], [1.651, 5.314, 20.473], [8.279, 0.684, 22.636], [5.888, 2.422, 24.654], [3.411, 4.305, 20.419], [8.808, 7.619, 20.252], [3.029, 4.162, 22.645], [5.934, 3.782, 18.988], [1.783, 0.672, 24.233], [0.317, 7.716, 19.564], [3.236, 7.714, 19.326], [6.869, 6.448, 20.13], [9.568, 5.862, 20.996], [5.267, 7.763, 19.944], [0.635, 2.42, 24.655], [5.558, 4.167, 22.841], [5.008, 10.448, 17.52], [4.862, 4.19, 17.27], [4.453, 5.92, 23.123], [0.31, 4.167, 22.843], [5.898, 5.925, 24.646], [4.682, 9.883, 15.717], [1.714, 1.897, 19.854], [3.042, 7.672, 22.642], [5.557, 0.674, 22.841], [4.441, 2.421, 23.132], [7.079, 8.869, 20.373], [3.326, 0.69, 20.345], [4.363, 5.962, 20.966], [5.899, 9.418, 24.647], [5.679, 0.981, 19.566], [5.568, 7.672, 22.829], [10.013, 2.488, 20.996], [7.036, 0.673, 24.225], [8.902, 2.168, 17.168], [4.453, 9.422, 23.125], [0.07, 0.568, 20.267], [3.079, 2.423, 24.614], [1.886, 7.627, 20.683], [8.28, 4.161, 22.637], [7.306, 2.35, 18.556], [0.646, 5.923, 24.65], [4.1, 2.459, 21.054], [3.087, 9.423, 24.597], [8.558, 4.052, 19.129], [0.309, 0.674, 22.842], [3.028, 0.684, 22.647], [7.338, 5.554, 18.449], [5.558, 8.701, 18.201], [1.784, 4.167, 24.232], [8.33, 2.422, 24.605], [0.19, 0.22, 18.356], [0.32, 7.671, 22.833], [7.939, 2.483, 14.621], [8.293, 7.672, 22.632], [6.897, 0.19, 20.897], [10.359, 4.232, 20.058], [1.778, 9.792, 20.684], [0.645, 9.417, 24.649], [4.031, 2.636, 15.951], [9.542, 9.454, 21.053], [5.581, 1.293, 14.02], [3.206, 0.45, 18.267], [1.53, 8.321, 17.32], [1.909, 10.335, 13.618], [4.617, 9.509, 21.014], [8.566, 7.124, 18.285], [6.884, 2.127, 11.53], [9.271, 3.141, 12.554], [1.287, 8.263, 12.14], [8.69, 10.148, 16.697], [5.184, 7.469, 15.204], [8.294, 0.995, 19.731], [0.593, 6.821, 13.831], [0.476, 9.952, 10.469], [8.688, 6.26, 10.523], [0.864, 6.11, 16.034], [1.502, 1.815, 17.513]]}, "structure_after_r2SCAN": {"cell_angstrom": [10.5, 10.5, 30.0], "elements": "O Si O O O O Si O O O Si O O O Si O O Si O Si O Si O O O Si O Si Si O Si Si O O O O Si O O O O O Si O O O O O Si Si Si Si O O O O O O O O Si O O Si Si Si O O Si O Si O Hf O O O Hf Hf Hf O O O Hf Hf O O O Hf Hf O O Hf O O O O Hf O O Hf Hf Hf O O O O O O Hf O Hf O O O O O Hf O Hf Hf O Hf O Hf O O O O O O Hf O Hf O O O O O Hf Hf O O O O Ba O Ba O O O O Ba O Ba Ba O Dy Ba O O Dy", "tags": "10101111011001011011101010001011110111000010000100101010010000010110110022222221112212211212111112211222112221112121212121212121221122121211121111111111111111111", "positions_angstrom": [[9.325, 4.31, 15.406], [9.276, 6.598, 9.062], [3.71, 9.565, 11.918], [2.996, 5.014, 5.345], [3.151, 3.5, 13.21], [0.002, 8.925, 14.693], [2.481, 8.976, 12.865], [0.266, 4.034, 17.632], [1.563, 6.036, 7.076], [9.808, 0.17, 12.934], [0.251, 4.662, 16.12], [9.256, 2.443, 7.629], [2.486, 1.594, 9.069], [7.292, 9.926, 13.615], [8.118, 1.306, 7.518], [8.269, 10.454, 10.989], [6.565, 6.68, 12.165], [5.619, 5.34, 8.616], [1.363, 3.676, 15.325], [4.505, 9.362, 10.529], [2.719, 7.886, 14.012], [3.418, 9.474, 7.599], [3.968, 5.764, 12.085], [8.483, 7.932, 8.543], [6.793, 4.122, 16.322], [4.455, 5.193, 6.048], [5.246, 6.572, 5.685], [1.819, 4.564, 6.412], [8.064, 3.278, 15.648], [4.248, 5.209, 7.705], [2.923, 3.747, 14.811], [1.632, 2.765, 9.962], [4.86, 7.775, 10.492], [3.684, 5.089, 15.298], [0.328, 7.123, 9.008], [9.014, 5.906, 13.047], [8.426, 9.846, 12.533], [2.684, 3.84, 10.619], [0.644, 3.569, 8.916], [4.739, 2.2, 7.762], [10.146, 8.079, 6.634], [4.772, 8.794, 7.023], [0.431, 10.399, 14.149], [6.522, 4.073, 8.097], [7.016, 1.912, 6.484], [3.622, 9.763, 9.201], [6.17, 6.789, 8.143], [5.752, 10.355, 10.519], [5.922, 2.996, 7.006], [5.887, 7.631, 6.77], [7.013, 0.912, 10.493], [8.675, 8.676, 7.118], [0.395, 0.985, 15.3], [8.685, 10.321, 7.166], [0.718, 2.0, 10.996], [0.257, 4.085, 6.309], [2.465, 3.141, 6.933], [1.347, 5.241, 12.49], [2.119, 8.528, 7.452], [7.323, 1.287, 8.933], [10.026, 3.853, 7.762], [3.101, 0.407, 6.866], [5.366, 3.873, 5.746], [8.218, 6.774, 12.0], [0.922, 7.451, 7.515], [2.744, 4.626, 12.068], [5.551, 5.267, 10.186], [9.201, 5.213, 8.163], [5.211, 6.402, 11.282], [8.803, 8.289, 12.136], [3.167, 1.871, 7.614], [7.318, 8.254, 6.28], [9.425, 2.27, 22.624], [8.07, 9.274, 24.085], [2.82, 5.77, 24.095], [8.07, 5.77, 24.086], [9.438, 5.769, 22.618], [6.768, 4.018, 23.724], [9.438, 9.272, 22.616], [2.984, 3.747, 18.029], [5.164, 6.012, 17.537], [6.198, 1.275, 16.59], [1.523, 7.52, 23.725], [6.775, 7.521, 23.716], [1.403, 5.19, 20.038], [8.012, 0.534, 22.134], [5.62, 2.272, 24.153], [3.149, 4.126, 20.0], [8.56, 7.508, 19.78], [2.762, 4.013, 22.144], [5.642, 3.626, 18.618], [1.515, 0.522, 23.732], [0.068, 7.591, 19.08], [2.967, 7.572, 18.854], [6.648, 6.316, 19.806], [9.324, 5.745, 20.515], [5.02, 7.55, 19.292], [0.368, 2.27, 24.154], [5.291, 4.018, 22.34], [4.755, 10.473, 17.021], [4.583, 4.12, 16.97], [4.186, 5.771, 22.622], [0.042, 4.018, 22.342], [5.63, 5.776, 24.144], [4.463, 9.92, 15.218], [1.479, 1.806, 19.457], [2.774, 7.523, 22.14], [5.29, 0.524, 22.34], [4.173, 2.272, 22.631], [6.82, 8.725, 19.684], [3.055, 0.517, 19.901], [4.093, 5.797, 20.461], [5.631, 9.269, 24.146], [5.472, 0.844, 19.069], [5.3, 7.522, 22.328], [9.738, 2.337, 20.52], [6.768, 0.523, 23.723], [8.558, 2.213, 16.771], [4.185, 9.272, 22.624], [-0.185, 0.45, 19.787], [2.811, 2.273, 24.113], [1.62, 7.392, 20.205], [8.012, 4.012, 22.136], [7.045, 2.217, 18.206], [0.378, 5.774, 24.149], [3.879, 2.289, 20.573], [2.819, 9.274, 24.096], [8.265, 3.898, 18.783], [0.042, 0.525, 22.341], [2.76, 0.534, 22.145], [7.081, 5.402, 18.144], [5.239, 8.661, 17.578], [1.517, 4.018, 23.731], [8.062, 2.272, 24.104], [-0.016, 0.216, 17.871], [0.052, 7.521, 22.331], [7.662, 2.631, 14.257], [8.025, 7.523, 22.131], [6.621, -0.028, 20.403], [10.099, 4.106, 19.654], [1.511, 9.658, 20.168], [0.378, 9.268, 24.147], [3.697, 2.586, 15.657], [9.254, 9.331, 20.555], [5.432, 1.362, 13.709], [2.948, 0.361, 17.806], [1.408, 8.489, 16.978], [1.884, 10.406, 13.407], [4.409, 9.363, 20.488], [8.254, 6.954, 17.831], [6.87, 2.137, 11.455], [9.293, 3.24, 12.477], [1.319, 8.328, 11.936], [8.478, 10.2, 16.247], [5.027, 7.444, 15.114], [8.045, 0.811, 19.256], [0.503, 6.919, 13.635], [0.494, 10.073, 10.397], [8.637, 6.25, 10.488], [0.632, 6.171, 15.759], [1.395, 1.899, 17.16]]}, "notes_on_the_results": {"known_limit": "Where our DFT code holds a lanthanide's 4f shell in the core, it uses pslibrary's PAW files with an added f projector. That projector was set by agreement with VASP, so a repeat in VASP isn't wholly independent. "}, "run_times": ["melt and quench of 2 cells with the learned potential PET-MAD, 64 runs (161 atoms): 2,192 to 5,043 s each on 4 vCPUs (AMD EPYC, Intel Xeon).", "r²SCAN relaxation in our DFT code, 128 runs (161 atoms): 113 to 1,314 s each on 16 vCPUs (AMD EPYC, Intel Xeon).", "HSE06 single point in our DFT code, 4 runs (161 atoms): 537 to 1,134 s each on 16 vCPUs (AMD EPYC, Intel Xeon)."]}